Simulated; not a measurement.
{"formula": "Ba2ScGeS5", "space_group": "Cmc2_1", "property": "band gap", "method": {"name": "HSE06, without phonons or spin–orbit coupling", "program": "dft", "known_error": "In our tests HSE06 closed several narrow gaps, of up to 0.3 eV, and an optical one of 0.75 eV. A zero can also be false where the real crystal has a lower symmetry."}, "notes": ["The calculation keeps the crystal's symmetry, so it could miss a gap that needs orbitals or charges to order, or atoms to pair."], "structure": {"cell": {"a": 4.225, "b": 17.455, "c": 12.343}, "sites": [["Ba", "4a", 0, 0.1204, 0], ["Ba", "4a", 0, 0.1299, 0.3663], ["Sc", "4a", 0, 0.2059, 0.6626], ["Ge", "4a", 0, 0.4424, 0.2452], ["S", "4a", 0, 0.048, 0.6663], ["S", "4a", 0, 0.2987, 0.0342], ["S", "4a", 0, 0.315, 0.3069], ["S", "4a", 0, 0.345, 0.6808], ["S", "4a", 0, 0.5, 0.4082]], "relaxed_in": "r²SCAN+rVV10", "starting_structure": "a calculated one from the Alexandria database"}, "values": {"band_gap_eV": 0.0}, "ground_state": {"method": "r²SCAN+rVV10", "program": "dft", "energy_above_hull_meV_per_atom": 85, "band_gap_eV": 0.0, "magnetic_order": "none"}, "run_times": {"this_property": ["HSE06 single point with band energies (18 atoms, 60 k-points, bands at 7 k-points): 41 s on 32 vCPUs (AMD EPYC)."]}}